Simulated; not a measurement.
{"material": "amorphous Zr₃₉Hf₃₅Ti₁₇La₉ oxide", "nominal_atomic_percent": {"Hf": 11.84, "La": 3.05, "O": 66.16, "Ti": 5.75, "Zr": 13.2}, "how_its_cells_were_made": "The learned potential PET-MAD-S 1.6 cooled 6 melts of about 100 atoms (starting temperature 4200 to 4500 K) at 92 to 99 K/ps, with its pressure corrected to DFT's, to 45% of their starting temperature, and then to 300 K in a few ps. VASP, in r²SCAN+rVV10 without spin, then relaxed each glass's atoms and volume at 0 K. Springs kept the hot anions from pairing. So fast a quench leaves more disorder than a real glass has, and the composition may really crystallise or unmix.", "cells": 6, "density": {"method": "The volume that VASP's r²SCAN+rVV10 gave after the learned potential's quench.", "known_error": "It was 4% from the measured density (root mean square) in 45 oxide glasses and dense films.", "g_per_cm3": 6.73}, "thermal_conductivity": {"method": "Calculated by the harmonic theory of Allen and Feldman, in r²SCAN+rVV10 without spin, by our plane-wave PAW DFT code. That relaxed each cell's atoms again at its volume, to 0.003 eV/Å, and found its force constants by perturbation theory, at 500 eV and Γ. They were interpolated to 4×4×4 wavevectors, with the long-ranged forces of the Born charges. A mode's diffusivity sums its couplings to the others by the heat flux, and we gave that sum's delta function a Gaussian's standard deviation of 1.1 to 1.2 meV, which is four spacings of the lower half of the modes. The modes have Bose–Einstein statistics, and the structure is frozen at every temperature. Anharmonicity, the long free paths of sound waves, any electrons' heat and a film's interfaces are left out.", "known_error": "It usually reads low, and it failed its check on films. For about 55 bulk oxide glasses at room temperature, it gave a median 0.8 of the measured value, and 0.65 to 1.1 for eight in ten. About a quarter of those were measured as diffusivities, which we multiplied by our own heat capacities. For 19 oxide and nitride films the median was 0.8 too, but that range was 0.5 to 1.6, and it predicted the changes between one laboratory's films no better than assuming none. In–Zn and In–Ga–Zn oxides read 0.45 to 0.75, and no oxide of Hf or Zr could be checked. Other temperatures are nearly unchecked, and the cold values can be much lower still, as Si₃N₄'s was at 100 K.", "numerical_tests": "In tests on three to fourteen oxide cells each, other k-points, a higher cutoff or HSE06 moved the value at 300 K by under 2%. Twice the atoms moved Al₂O₃'s by 2%, and SiO₂'s by −1 ± 8%. VASP's force constants, with our own sum, agreed within 3% in two cells.", "cautions": ["Some of these results are doubtful; see the notes after them."], "at_300_k_w_per_m_k": 0.895, "its_standard_error_over_the_cells": 0.02, "by_cell_at_300_k_w_per_m_k": {"1": 0.915, "2": 0.855, "3": 0.85, "4": 0.971, "5": 0.858, "6": 0.92}, "thermal_diffusivity_at_300_k_mm2_per_s": 0.357, "by_temperature_w_per_m_k": {"100 K": 0.422, "150 K": 0.6, "200 K": 0.733, "250 K": 0.828, "300 K": 0.895, "400 K": 0.978, "500 K": 1.02, "600 K": 1.05}, "notes_on_the_results": {"cautions": ["In cell 6, the Bragg reflections are near or over our limit for a glass, so there may be some crystalline order."]}}, "minimum_thermal_conductivity": {"method": "Cahill and Pohl's formula, for comparison, with the speeds of sound from Voigt's averages of VASP's r²SCAN+rVV10 elastic constants. For those a learned potential proposed how the ions follow a strain.", "known_error": "For about 75 oxides and nitrides, the value at 300 K was a median 1.0 times the measured one, and 0.7 to 1.6 for eight in ten. Such cells' Young's moduli average about a fifth under the measured ones, so the speeds are probably a tenth low.", "longitudinal_and_transverse_speeds_km_per_s": [5.17, 2.66], "at_300_k_w_per_m_k": 0.96, "at_high_temperature_w_per_m_k": 1.1}, "thermodynamics": {"method": "Our harmonic sums over the same r²SCAN+rVV10 modes of our DFT code, at constant volume.", "known_error": "They weren't checked against measurements. They leave out anharmonicity, expansion, the glass transition and the configurational entropy.", "heat_capacity_j_per_g_k": {"100 K": 0.15, "150 K": 0.23, "200 K": 0.293, "250 K": 0.339, "300 K": 0.373, "400 K": 0.415, "500 K": 0.439, "600 K": 0.454}, "vibrational_entropy_at_300_k_j_per_k_and_mole_of_atoms": 19.7, "zero_point_energy_mev_per_atom": 67.8}, "vibrations": {"method": "Our sums over the same harmonic r²SCAN+rVV10 modes and Allen–Feldman diffusivities of our DFT code, with the cells pooled. A participation ratio is 1 where all atoms share a mode's energy equally.", "known_error": "They weren't checked against measurements. In four cells of various glasses, VASP's wavenumbers agreed within about 5 cm⁻¹ (root mean square). So small a cell describes the lowest band poorly, and overstates a localised mode's participation ratio.", "columns": ["per cent of the modes", "their mean diffusivity in mm²/s", "per cent of the conductivity at 300 K", "their mean participation ratio at Γ", "per cent of the infrared intensity at Γ, by the Born charges of every cell"], "by_wavenumber_per_cm": {"0 to 50": [1.7, 0.857, 5.3, 0.17, 0.2], "50 to 100": [6.9, 0.494, 12.4, 0.2, 0.9], "100 to 150": [9.3, 0.406, 13.5, 0.27, 2.1], "150 to 200": [8.6, 0.385, 11.5, 0.36, 4.2], "200 to 250": [8.3, 0.336, 9.3, 0.4, 6.4], "250 to 300": [8.4, 0.319, 8.6, 0.4, 11.6], "300 to 350": [7.8, 0.327, 7.7, 0.41, 13.2], "350 to 400": [7.4, 0.331, 6.9, 0.39, 13.8], "400 to 450": [7.6, 0.314, 6.3, 0.37, 12.4], "450 to 500": [7.1, 0.298, 5.2, 0.35, 8.9], "500 to 550": [6.6, 0.279, 4.2, 0.32, 8.6], "550 to 600": [5.6, 0.283, 3.3, 0.29, 7.0], "600 to 650": [3.7, 0.267, 1.8, 0.28, 3.5], "650 to 700": [3.2, 0.283, 1.5, 0.3, 2.2], "700 to 750": [3.2, 0.291, 1.4, 0.24, 2.1], "750 to 800": [2.8, 0.222, 0.8, 0.19, 1.5], "800 to 850": [1.3, 0.102, 0.2, 0.07, 0.9], "850 to 900": [0.2, 0.038, 0.0, 0.04, 0.2], "900 to 950": [0.2, 0.097, 0.0, 0.02, 0.4]}}, "dielectric_response": {"method": "Perturbation theory in r²SCAN+rVV10 by our DFT code, on a shifted 2×2×2 mesh, with the ions' part from the harmonic modes at Γ. One soft mode can dominate that part in a cell, so these are medians over every cell.", "known_error": "These weren't themselves checked against measurements. In 356 oxide cells both constants were a median 2% above those of a method in VASP, whose static constant erred by about 25% against measured oxides. That one was 1.6 to 1.8 times too high for five of nine films with much La or Zr, and only 0.4 to 0.6 of the four highest measured constants, those of Nb₂O₅, SrTa₂O₆, LaLuO₃ and a bismuth borate.", "electronic_dielectric_constant": 4.63, "static_dielectric_constant": 23.6, "mean_born_charges_e": {"Hf": 5.09, "La": 4.38, "O": -2.55, "Ti": 4.68, "Zr": 5.17}}, "run_times": ["r²SCAN+rVV10 relaxation, perturbation theory with a field and Allen–Feldman sums in our DFT code, 6 runs (98 to 101 atoms): 647 to 846 s each on 16 vCPUs (AMD EPYC)."]}